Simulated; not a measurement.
{"formula": "SrCaB12", "space_group": "Fm-3m", "property": "orbital make-up of the electronic states", "method": {"name": "r²SCAN, with Löwdin's projections of the states", "program": "our DFT code", "known_error": "In our tests on 61 crystals, our DFT code and VASP agreed within 0.05 eV on a centre and 1 point on a share nine times in ten, but another choice of orbitals often changes a share by 10 to 60% of itself, and typically moves a centre by 0.1 eV, or by 0.3 for an early metal's d and 0.7 for a metal's p."}, "notes": ["Our DFT code projects the states on free atoms' orbitals, made orthogonal by Löwdin's method, and our own script averages over energy, so counts and shares are approximate.", "A shell's centre is the mean energy of the middle 80% of its filled states, over all its element's atoms, and its marks are the means around their 10% and 90% points. Its count includes its share of the bonds, so a formally empty shell has one too.", "Energies are from the Fermi level, and states are counted down to −17 eV. A shell may have gaps between its marks, so its centre is a mean and needn't be a level. Weight in a distant band can pull a mark far out, and the centre too.", "Densities of states are of both spins, and are converged to about 5%, except beside narrow peaks and in dips. Those at the Fermi level are averaged over about 0.1 eV, so beside a steep edge they take in its tail.", "The rest of the states lies in shells that aren't named, such as most elements' outer s, or in no orbital, as between the atoms. Most metals' empty p shells aren't projected on, so their neighbours' counts and shares take in part of that weight.", "The empty d shells of Sr and Ca are projected on for the shares, and not for the counts.", "The d shells of Sr and Ca are wide enough to take in part of the neighbours' states, so their weight at the Fermi level can be too high."], "caution": "The crystal's structure or ground state is in some doubt; see the notes after the results.", "structure": {"cell": {"a": 8.327}, "sites": [["Sr", "4a", 0, 0, 0], ["Ca", "4b", 0.5, 0.5, 0.5], ["B", "48g", 0.1013, 0.25, 0.25]], "relaxed_in": "r²SCAN", "starting_structure": "a calculated one from the Alexandria database"}, "values": {"filled_shells": {"B 2p": {"electrons_per_atom": 2.5, "centre_eV": -4.47, "lower_mark_eV": -10.6, "upper_mark_eV": -1.5}}, "states_at_the_fermi_level_per_eV_per_atom": 0.012, "mean_states_per_eV_per_atom_in_ranges_from_the_fermi_level": {"−1.5 to 0 eV": 0.13, "−0.3 to 0 eV": 0.025, "0 to 0.3 eV": 0.012, "0 to 1.5 eV": 0.038}, "shares_at_the_fermi_level_percent": {"B 2p": 77, "Sr 4d": 12, "Ca 3d": 11, "the rest": 1}, "states_at_the_fermi_level_per_eV_per_atom_of_its_element": {"Sr 4d": 0.019, "Ca 3d": 0.018, "B 2p": 0.011}}, "ground_state": {"method": "r²SCAN", "program": "our DFT code", "energy_above_hull_meV_per_atom": 1, "magnetic_order": "none"}, "notes_on_the_results": {"notes": ["Within 1.5 eV of the Fermi level the density of states, per eV and atom and averaged over about 0.1 eV, is highest (0.43) at the lower end of that range. Within 1.5 eV of the Fermi level it is lowest (0.007) at +0.05 eV.", "The remaining notes are on the crystal's structure and ground state.", "The ground state's bands, in r²SCAN, touch or overlap only slightly, and that functional can close a real gap."]}, "run_times": {"this_property": ["Our DFT code, r²SCAN single point with density of states, 2 runs (14 atoms, 8×8×8 k-mesh, 14×14×14 k-mesh for the density of states): 7 to 9 s each on 16 vCPUs (AMD EPYC).", "Of these, the runs added for the analysis of the shells (methods run: r²SCAN) used 1.9 vCPU-minutes.", "Of these, the runs added for the analysis of the Fermi level (methods run: r²SCAN) used 2.4 vCPU-minutes.", "A calculation may also rest on runs that weren't added for it."]}}